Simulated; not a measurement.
{"formula": "LaGaO3", "space_group": "Pnma", "property": "how the gap and the moments change with volume and pressure", "method": {"name": "a calculation under pressure, starting from the crystal as relaxed in revPBE", "program": "our DFT code", "run_in": "revPBE", "as_run": ["Our DFT code calculated the response to pressure, in revPBE."], "in_general": "The crystal is held at 2% less and more volume, or 1% if its gap is narrow, with its shape and atoms relaxed, in the ground state's own method and magnetic order. The gap is that method's own, and not a hybrid's. No slope counts where the two sides differ widely, as when another band edge or spin state takes over. Our DFT code or VASP gives each cell's forces, stress, moments and levels. Our DFT code relaxes the atoms, and our own scripts do so for VASP, whose stress they correct for its cutoff. They also choose the cells and take differences."}, "structure": {"cell": {"a": 5.635, "b": 7.933, "c": 5.588}, "sites": [["La", "4c", 0.0359, 0.25, 0.4916], ["Ga", "4a", 0, 0, 0], ["O", "4c", -0.0171, 0.25, 0.9216], ["O", "8d", 0.2138, 0.5422, 0.7151]], "relaxed_in": "revPBE", "starting_structure": "a measured one from the Crystallography Open Database"}, "values": {"gap's_slope_with_the_logarithm_of_the_volume_in_eV": -9.53, "gap's_slope_with_pressure_in_meV_per_GPa": 66.5, "least_direct_gap's_slope_with_the_logarithm_of_the_volume_in_eV": -9.67, "growth_of_the_moments_for_1%_more_volume_in_%": null, "bulk_modulus_under_hydrostatic_pressure_in_GPa": 143}, "notes_on_the_results": {"notes": ["Our DFT code calculated the response to pressure, in revPBE.", "Under pressure: with 2% less and more volume (steps of 0.02 in ln V), and the shape and atoms relaxed, the pressure changes by +3.00 and −2.73 GPa, which is a bulk modulus of 143 GPa. Each 1% of volume changes a by 0.44%, b by 0.33% and c by 0.23%.", "The revPBE gap changes by +194 meV when squeezed and by −187 meV when stretched, so dE/d ln V is −9.53 eV and dE/dP is 66.5 meV per GPa.", "The least direct gap changes by +197 meV when squeezed and by −190 meV when stretched, so its dE/d ln V is −9.67 eV and its dE/dP is 67.4 meV per GPa."]}, "run_times": {"this_calculation": ["Our DFT code, revPBE relaxation in a fixed cell, 6 runs (20 atoms, 150 k-points): from 9 s (3 steps) to 25 s (5 steps) on 16 vCPUs, summing to 84 s.", "Our DFT code, revPBE single point with band energies, 3 runs (20 atoms, 36 k-points): from 10 s (bands at 41 k-points) to 11 s (bands at 48 k-points) on 4 vCPUs (AMD EPYC), summing to 32 s.", "Together these used 25 vCPU-minutes."]}}